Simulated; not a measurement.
{"formula": "ErO(OH)", "space_group": "P2_1/m", "property": "surface energy and band edges", "of": {"face": "(0 0 1)", "termination": "O, with H at 0.10 Å beneath it as cut"}, "method": {"name": "r²SCAN on a slab, with HSE06 for the band edges that are marked so", "program": "our DFT code", "known_error": "In our tests on ten faces, ionisation energies were on average 0.4 eV off in HSE06 and 0.8 in r²SCAN, and up to 1.1 and 1.7 too low (MgO), and seven faces' affinities 0.3 and 0.4 eV off on average, and up to 0.9 and 1.2; the surface energy is untested."}, "notes": ["The cut breaks 13.1 Er–O (2.33 Å) bonds per nm², for the two new faces together.", "The band edges leave out the 4f levels of Er, which may really lie in the gap and set the ionisation energy or the affinity.", "The slab is bare and stoichiometric. A learned potential (PET-OMat) chose its cut and starting positions, from which r²SCAN relaxed it, with its middle held. A reconstruction may have been missed.", "The remaining notes are on the crystal's structure and ground state.", "Er is calculated as trivalent, with its 4f electrons held in the core, so their moment and levels are left out. Its PAW file is pslibrary's, regenerated with an added f projector that was set by agreement with VASP.", "The gap in r²SCAN is usually too narrow, but the 4f levels that are left out, above all Pr's and Tb's, can really lie inside a wide gap, and make the real one narrower still."], "caution": "Some of these results are doubtful; see the notes after them.", "values": {"surface_energy_J_per_m2": 0.43, "ionisation_energy_eV": 4.82, "electron_affinity_eV": 0.11, "ionisation_energy_hse06_eV": 5.52, "electron_affinity_hse06_eV": -0.2, "tensile_surface_stress_averaged_over_directions_N_per_m": 1.2, "outer_atoms_move_out_from_slab_middle_A": {"O": 0.01}}, "structure": {"cell": {"a": 4.26, "b": 3.579, "c": 5.88, "beta": 109.17}, "sites": [["Er", "2e", 0.1671, 0.25, 0.3112], ["O", "2e", 0.7332, 0.25, 0.4478], ["O", "2e", 0.7504, 0.25, 0.9378], ["H", "2e", 0.5176, 0.25, 0.9195]], "relaxed_in": "r²SCAN", "starting_structure": "a calculated one from the Materials Project", "slab": {"atoms": 32, "thickness_A": 22.2, "surface_cell": {"a": 3.58, "b": 4.26, "gamma": 90.0}}}, "ground_state": {"method": "r²SCAN", "program": "our DFT code", "energy_above_hull_meV_per_atom": 0, "magnetic_order_without_4f_moments": "none"}, "notes_on_the_results": {"notes": ["Relaxing moves H atoms by up to 2.1 Å, so the values are of a face that has rearranged, and may no longer end as it was cut.", "The slab's lowest empty level lies 0.5 eV below the crystal's conduction band. It isn't counted as a state of the face, since it is bound by under 0.7 eV, if at all, and so probably spreads into the vacuum."]}, "run_times": {"this_property": ["The learned potential PET-OMat, first guess at the structure, which DFT may not use (8 atoms): 9 s on 4 vCPUs (AMD EPYC).", "The learned potential PET-OMat, screening and relaxations of candidate slabs, 3 runs (at most 128 atoms): from 42 s (1 face) to 2.4 min (12 faces) on 16 vCPUs (AMD EPYC), summing to 4.2 min.", "Our DFT code, r²SCAN relaxation in a fixed cell, 6 runs (cell with vacuum): from 7 s (24 atoms, 15 k-points, 5 steps) to 17 s (40 atoms, 15 k-points, 5 steps) on 16 vCPUs (Intel Xeon), summing to 69 s.", "Our DFT code, r²SCAN single point, 9 runs: from 5 s (8 atoms, 150 k-points) to 28 s (24 atoms, 24 k-points, cell with vacuum) on 4 vCPUs (Intel Xeon), summing to 2.3 min.", "Our DFT code, r²SCAN single point, 3 runs (cell with vacuum): from 9 s to 16 s (both of those: 40 atoms, 24 k-points) on 16 vCPUs, summing to 38 s.", "Our DFT code, r²SCAN single point with band energies, 3 runs (cell with vacuum): from 10 s (32 atoms, 30 k-points, bands at 44 k-points) to 23 s (40 atoms, 24 k-points, bands at 28 k-points) on 16 vCPUs, summing to 56 s.", "Our DFT code, r²SCAN single point with band energies, 2 runs (8 atoms, 80 k-points, bands at 1 k-point): 6 s each on 4 vCPUs (Intel Xeon).", "Our DFT code, HSE06 single point with band energies (8 atoms, 80 k-points, bands at 2 k-points): 22 s on 16 vCPUs (AMD EPYC).", "Our DFT code, HSE06 single point, 3 runs (24 atoms, cell with vacuum): from 78 s (8 k-points) to 1.8 min (12 k-points) on 16 vCPUs (Intel Xeon), summing to 4.4 min.", "Together these used 3.3 vCPU-hours.", "These runs were for 3 cuts of its faces together."]}}